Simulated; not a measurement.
{"formula": "SnGe2As3", "space_group": "C2/m", "property": "lattice thermal conductivity", "of": {"temperature_K": 600}, "method": {"name": "the phonons' Boltzmann equation with three-phonon, four-phonon and isotope scattering, and wave-like tunnelling between branches, on forces from r²SCAN+rVV10", "program": "The DFT code, phono3py 4.13 and FourPhonon 1.3, with our own scripts for the force constants", "known_error": "In our test of r²SCAN+rVV10 near 300 K on 14 crystals of layers or chains, and none of molecules, it was typically a factor of 1.4 from the measured value, and mostly too high."}, "notes": ["Sn and Ge are ordered here on sites with like surroundings, over which a real sample may mix them at random. The conductivity is the ordered model's. Scattering by disorder is left out, so the disordered alloy's may be several times lower, above all where it mixes unlike masses.", "The conductivity is a mean over directions, for the perfect lattice as it is at 0 K, whether or not that survives to this temperature.", "Across weak bonds the value is the least sure: in three layered crystals, other random supercells moved it by 11 to 24%, and the ratio of the best direction to the worst by up to 37%.", "The strongest bonds set the cubic forces' share, which says little of a loosely held atom.", "The carriers' medians are weighted by the heat that each mode carries, and that of the free path needn't be the product of the other two. These medians follow whichever modes still carry the heat, so more scattering can raise them.", "The carriers' speed along a direction is only its part that way, and the figures that name no direction are of the mean.", "Branches are counted from the lowest at each wavevector.", "The phonons' mesh has 714 wavevectors, and a listed mode's share of the heat is that of all its equivalent wavevectors together. The modes nearest Γ also stand for the longer waves that the mesh misses, so their shares, and those of the lowest frequencies, depend on the mesh.", "Tunnelling between branches is in the conductivity, and is left out of the shares of the heat and of the medians.", "The grains' walls are taken to scatter every phonon. The values by axis within one grain include tunnelling.", "An element's sites are numbered in the order in which the structure lists them.", "Wavevectors q are in the reciprocal axes of the conventional cell.", "The values leave out spin–orbit coupling."], "caution": "Some of these results are doubtful; see the notes after them.", "structure": {"cell": {"a": 16.447, "b": 3.865, "c": 9.736, "beta": 103.03}, "sites": [["Sn", "4i", 0.2476, 0, 0.2867], ["Ge", "4i", 0.1251, 0, 0.4213], ["Ge", "4i", 0.4326, 0, 0.9137], ["As", "4i", 0.15, 0, 0.0319], ["As", "4i", 0.1432, 0, 0.6786], ["As", "4i", 0.4645, 0, 0.6754]], "relaxed_in": "r²SCAN+rVV10", "starting_structure": "a calculated one, made by putting other elements into a structure from the Materials Project or the Crystallography Open Database and relaxing it with the learned potential PET-OMat"}, "values": {"conductivity_W_per_m_K": 5.0, "conductivity_by_axis_W_per_m_K": {"a": 2.0, "b": 9.6, "c": 2.7}, "principal_conductivities_W_per_m_K": [1.1, 4.3, 9.6], "isotopically_pure_conductivity_W_per_m_K": 5.1, "conductivity_in_100_nm_grains_W_per_m_K": 3.1, "conductivity_by_axis_within_one_100_nm_grain_W_per_m_K": {"a": 1.1, "b": 6.4, "c": 1.5}, "frequency_below_which_heat_is_carried_in_100_nm_grains_cm-1": {"50%": 54, "90%": 101}, "percent_of_heat_by_the_lowest_three_branches_in_100_nm_grains": 46, "lattice_thermal_diffusivity_mm2_per_s": 3.1, "isochoric_heat_capacity_MJ_per_m3_K": 1.62, "heat_carriers": {"median_free_path_nm": 40, "median_speed_km_per_s": 1.9, "median_lifetime_ps": 20, "percent_of_heat_capacity_that_carries_half_the_heat": 1.7}, "heat_carriers_along_the_best_direction": {"median_speed_km_per_s": 1.7, "median_lifetime_ps": 16, "percent_of_heat_capacity_that_carries_half_the_heat": 2.0}, "heat_carriers_along_the_worst_direction": {"median_speed_km_per_s": 0.96, "median_lifetime_ps": 32, "percent_of_heat_capacity_that_carries_half_the_heat": 0.3}, "frequency_below_which_heat_is_carried_cm-1": {"50%": 43, "90%": 95}, "percent_of_heat_by_frequency_cm-1": {"0 to 20": 13, "20 to 40": 33, "40 to 60": 22, "60 to 80": 15, "80 to 100": 11, "100 to 120": 5, "over 120": 2}, "percent_of_heat_by_branch": {"1": 14, "2": 23, "3": 22, "4": 9, "5": 5, "6": 4, "7 to 36": 23}, "modes_that_carry_the_most_heat": [{"branch": 3, "at": "q = (0, 1/17, 0)", "equivalent_wavevectors": 2, "frequency_cm-1": 24, "speed_km_per_s": 4.5, "lifetime_ps": 110, "percent_of_heat": 3.0}, {"branch": 3, "at": "q = (0, 1/17, 1/7)", "equivalent_wavevectors": 4, "frequency_cm-1": 28, "speed_km_per_s": 4.2, "lifetime_ps": 69, "percent_of_heat": 2.8}, {"branch": 3, "at": "q = (0, 0, 1/7)", "equivalent_wavevectors": 2, "frequency_cm-1": 21, "speed_km_per_s": 4.1, "lifetime_ps": 110, "percent_of_heat": 2.4}, {"branch": 2, "at": "q = (0, 0, 1/7)", "equivalent_wavevectors": 2, "frequency_cm-1": 9, "speed_km_per_s": 2.3, "lifetime_ps": 280, "percent_of_heat": 2.0}, {"branch": 2, "at": "q = (0, 1/17, 1/7)", "equivalent_wavevectors": 4, "frequency_cm-1": 20, "speed_km_per_s": 2.7, "lifetime_ps": 87, "percent_of_heat": 1.5}, {"branch": 3, "at": "q = (1/3, 1/17, −1/7)", "equivalent_wavevectors": 4, "frequency_cm-1": 30, "speed_km_per_s": 3.9, "lifetime_ps": 36, "percent_of_heat": 1.5}, {"branch": 2, "at": "q = (1/3, 1/17, 0)", "equivalent_wavevectors": 4, "frequency_cm-1": 18, "speed_km_per_s": 2.4, "lifetime_ps": 89, "percent_of_heat": 1.4}, {"branch": 3, "at": "q = (1/3, 0, 0)", "equivalent_wavevectors": 2, "frequency_cm-1": 22, "speed_km_per_s": 3.3, "lifetime_ps": 60, "percent_of_heat": 1.3}], "heat_capacity_weighted_anharmonic_linewidth_percent_of_frequency": 1.2, "cubic_forces_at_classical_thermal_displacements_percent_of_harmonic": 22, "four_phonon_percent_of_heat_carrying_phonons_scattering": 13, "tunnelling_percent_of_conductivity": 1}, "ground_state": {"method": "r²SCAN+rVV10", "program": "dft", "energy_above_hull_meV_per_atom": 30, "magnetic_order": "none"}, "notes_on_the_results": {"notes": ["The force constants were fitted to the forces in 118 randomly displaced supercells, without the long-range forces of Born charges, which couldn't be calculated.", "The direction of the lowest principal value lies 32° from a.", "The conductivity would be 19% higher without four-phonon scattering, and 7% lower in the relaxation-time approximation.", "Our own correction for the longest sound waves, which phono3py's mesh samples poorly, gives 9% of the conductivity.", "By the fitted force constants, the lowest optical mode at Γ is 48 cm⁻¹, with 37% of its kinetic energy on Sn, 37% on As (16% on As3 and 12% on As2) and 26% on Ge (22% on Ge1); and the lowest mode of the waves that double the cell, at q = (0, 0, 1/2), is 15 cm⁻¹, with 56% of its kinetic energy on As (30% on As1 and 16% on As3), 32% on Ge (28% on Ge2) and 12% on Sn. Under 40 cm⁻¹ the fit can be off by tens of cm⁻¹, and can hide a weak instability. A mode can be low because its atoms are heavy, so these shares needn't show which atom is held most loosely.", "A separate calculation of its harmonic spectrum, by frozen waves, found no imaginary mode at its own wavevectors.", "The remaining notes are on the crystal's structure and ground state.", "In r²SCAN+rVV10, a gap as narrow as this crystal's is often half the real one, or less."]}, "run_times": {"this_property": ["Drawing of randomly displaced supercells: 2 s on 4 vCPUs (AMD EPYC).", "r²SCAN+rVV10 single point, 50 runs: from 37 s (36 atoms, 21 k-points) to 5.2 min (60 atoms, 18 k-points) on 4 vCPUs, summing to 90 min.", "r²SCAN+rVV10 single point, 56 runs: from 15 s (36 atoms, 3×3×3 k-mesh) to 3.6 min (60 atoms, 28 k-points) on 16 vCPUs, summing to 44 min.", "r²SCAN+rVV10 single point, 16 runs: from 3 s (36 atoms, 3×3×3 k-mesh) to 4 s (60 atoms, 28 k-points) on one H100 GPU, summing to 58 s.", "phono3py and FourPhonon, phonon Boltzmann transport with three-phonon scattering and randomly sampled four-phonon processes, after a fit of force constants to given forces (12 atoms, 714 three-phonon q-points): 4.9 min on 16 vCPUs (AMD EPYC).", "Together these used 19 vCPU-hours and 58 s of an H100."]}}